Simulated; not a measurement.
{"material": "amorphous SiO₂/largely crystalline HfO₂ with an oxide layer of 75% Al and 25% Ti", "family": "dipole layers between amorphous silica and largely crystalline hafnia", "design": {"dopant": "Al", "codopant": "Ti", "share": 25}, "added_cations_1e14_per_cm2": {"Al": 5.44, "Ti": 1.81}, "method": "Learned potentials made this structure. NEP89 quenched the two films, and PET-MAD relaxed them, and then, with every mass set to 25 u, melted the middle of the stack at 5000 K, held it at 3200 K for 4.5 ps, cooled it to 1400 K in 9 ps and then to 100 K, and relaxed it. r²SCAN at 500 eV (PAW, Γ point, dipole correction) then relaxed it for up to 12 steps, towards 0.12 eV/Å. Atoms tagged 0 stayed where the potentials put them, and those tagged 2 moved as one body. The undoped stacks' and crystalline oxides' values were calculated beforehand in the DFT code, with the same PAW files. A threshold shift is the vacuum step of a blank, which is the same stack with a layer of HfO₂, less this stack's.", "check_against_measurements": "This method missed its check: for six elements, differences between mean shifts were 0.32 V off, where 0.25 was allowed and predicting no change gives 0.44. That supports a large change's direction, and not its size. The other quantities are unchecked. Measured with Al alone, in other stacks: +40 mV for each 10¹⁴/cm² (Suarez-Segovia et al., IEEE Electron Device Letters), and +0.12 V for 0.56 nm of its oxide (Zheng et al., IEEE Transactions on Electron Devices, 2022). Measured with Ti alone, in other stacks: about +0.25 V for 1 nm of its oxide (Maeng et al., Applied Physics Letters 96, 082905, 2010).", "limits": "There is no silicon channel, gate metal or fixed charge, and the layer was put at the interface by hand. The potentials have no explicit long-range electrostatics. PET-MAD's energies favour large dipoles more than r²SCAN's do, so it probably exaggerates differences between layers. The slab's free faces can set its gap. The melt's height is fixed by an assumed volume for each oxide, which the added thickness mostly repeats.", "note": "This is one small glass. Its step scatters from glass to glass by 0.6 to 1.2 V, depending on the layer, so only the mean of many is a prediction. A state's shares are as the DFT code divides it among the atoms, and another division would give other shares.", "zero_of_the_shifts": "The blank only adds HfO₂ to HfO₂, which should shift nothing, yet its vacuum step lies 0.26 ± 0.05 V from that of the stack with no layer, for an unknown cause. So the zero of these shifts is unsure by about that much, and those from the blank were mostly more negative than the measured ones.", "threshold_shift_of_all_cells_V": {"mean": 0.167, "standard_error": 0.069, "cells": 128, "mean_from_the_stack_with_no_layer": 0.431}, "r2SCAN": {"vacuum_step_hafnia_less_silica_eV": -1.589, "slab_gap_eV": 3.223, "highest_filled_state_shares": {"O": 0.93, "Si": 0.07, "Hf": 0.0, "Al": 0.0, "Ti": 0.0}, "lowest_empty_state_shares": {"O": 0.22, "Si": 0.01, "Hf": 0.04, "Al": 0.0, "Ti": 0.72}, "threshold_shift_V": 0.201, "largest_force_left_eV_per_angstrom": 0.282, "dopants": {"Al": {"effective_coordination_number": 4.47, "oxygen_bond_angstrom": 1.831, "share_of_its_oxygens_on_Si": 0.36, "share_of_its_oxygens_on_Hf": 0.68}, "Ti": {"effective_coordination_number": 4.56, "oxygen_bond_angstrom": 1.885, "share_of_its_oxygens_on_Si": 0.3, "share_of_its_oxygens_on_Hf": 0.7}}, "Si_O_Si_bridges": 40, "oxygens_on_one_Si": 15, "O_O_bonds": 0}, "structure_from_the_learned_potentials": {"cell_angstrom": [10.5, 10.5, 28.0], "elements": "O O O Si O O Si Si O O O O O O Si O O Si Si O O O Si O O Si Si Si Si O O O Si Si O O O O O O O O O Si O Si O O O O O O Si Si Si O Si O Si O Si O O Si O Si Si O O O O O O O Hf O O O Hf O O O Hf O O O O Hf Hf Hf O Hf Hf Hf O Hf Hf O Hf O Hf Hf O O O Hf Hf O O O O O Hf O O O Hf O O O Hf Hf O Hf O Hf Hf O O O O O O O O O Hf O O O O O O O Al O O Al Ti Al O O O O Ti O O O O O Al Al O Al O", "tags": "001010111011001110000110000011110101011110001100110011000111111100001100212122211211121222112121112111212212211112122212222121111112221122221212111111111111111111111", "positions_angstrom": [[1.993, 1.491, 8.624], [4.124, 2.274, 7.227], [2.928, 4.464, 11.905], [9.264, 4.665, 5.703], [9.262, 8.74, 9.597], [5.684, 2.677, 5.196], [5.116, 10.022, 9.27], [3.196, 2.924, 11.363], [8.27, 0.481, 10.181], [8.797, 4.752, 7.258], [7.937, 6.837, 10.425], [0.006, 6.298, 9.768], [2.145, 7.383, 7.687], [10.11, 0.345, 8.38], [5.283, 5.461, 9.039], [1.425, 8.338, 9.748], [3.425, 3.105, 9.746], [0.971, 0.713, 7.617], [4.201, 2.12, 5.622], [4.209, 0.537, 5.259], [8.827, 8.846, 5.713], [6.929, 2.095, 11.785], [8.806, 10.113, 8.947], [0.707, 1.694, 6.334], [6.186, 9.282, 5.692], [2.077, 8.446, 6.455], [9.853, 7.606, 6.022], [4.667, 9.713, 6.08], [1.779, 0.733, 12.83], [6.515, 7.893, 12.335], [5.415, 6.364, 10.364], [6.7, 4.928, 8.583], [0.854, 7.152, 8.652], [7.2, 1.677, 10.271], [7.365, 2.613, 7.327], [2.016, 6.434, 14.175], [4.688, 10.034, 7.669], [6.137, 8.808, 9.771], [8.054, 4.496, 14.973], [3.092, 7.526, 11.633], [1.852, 9.79, 11.978], [10.065, 7.369, 7.649], [2.804, 2.816, 5.048], [7.881, 3.848, 8.244], [3.742, 9.708, 10.111], [5.787, 1.727, 12.906], [1.689, 9.894, 7.059], [1.978, 3.761, 7.325], [10.045, 7.79, 11.906], [4.009, 5.249, 8.247], [3.549, 8.567, 5.779], [7.71, 10.076, 7.716], [0.426, 5.881, 14.423], [8.844, 4.299, 13.471], [2.926, 2.761, 8.194], [8.186, 3.61, 5.03], [1.425, 3.113, 5.94], [5.825, 0.972, 9.624], [9.456, 7.392, 10.478], [6.057, 2.546, 14.276], [6.514, 7.539, 10.751], [8.432, 1.5, 15.686], [2.67, 0.855, 14.154], [2.538, 8.845, 10.811], [9.304, 6.249, 5.286], [7.235, 2.443, 5.704], [7.643, 9.903, 6.105], [7.726, 0.898, 5.414], [7.989, 3.007, 9.633], [1.943, 1.963, 11.772], [0.268, 4.088, 5.37], [0.856, 7.983, 5.471], [8.173, 4.857, 22.918], [6.185, 10.079, 17.164], [1.629, 3.104, 22.542], [7.726, 5.177, 12.686], [8.171, 1.358, 22.913], [0.158, 10.105, 21.156], [9.544, 8.354, 21.443], [9.248, 1.336, 19.261], [9.431, 10.038, 17.527], [0.156, 3.106, 21.154], [10.29, 8.908, 13.496], [6.58, 3.02, 17.017], [4.027, 3.16, 17.34], [2.881, 10.112, 20.958], [4.3, 6.558, 17.54], [1.63, 10.105, 22.544], [1.63, 6.604, 22.537], [6.881, 6.605, 22.545], [10.088, 7.227, 14.674], [8.026, 3.01, 18.812], [4.296, 8.357, 21.44], [7.804, 10.01, 18.691], [2.924, 8.357, 22.91], [5.296, 4.786, 17.57], [2.791, 6.748, 18.808], [3.88, 8.512, 19.205], [6.877, 3.104, 22.542], [1.324, 8.328, 19.288], [2.72, 3.076, 18.881], [5.552, 8.066, 16.601], [0.481, 1.356, 22.97], [0.551, 4.848, 15.647], [2.924, 4.854, 22.908], [9.544, 1.355, 21.442], [6.658, 6.136, 14.119], [5.733, 8.359, 22.97], [5.406, 3.104, 21.152], [9.523, 6.722, 17.507], [6.17, 5.967, 16.122], [6.85, 4.898, 18.807], [2.652, 10.152, 18.777], [2.882, 6.607, 20.954], [3.87, 8.324, 15.686], [5.408, 6.607, 21.156], [4.291, 1.354, 21.442], [0.483, 4.858, 22.968], [6.837, 8.034, 18.368], [8.132, 10.106, 20.959], [6.879, 10.105, 22.542], [9.542, 4.856, 21.443], [8.174, 8.355, 22.916], [10.491, 4.926, 17.505], [0.483, 8.352, 22.968], [8.08, 6.592, 18.919], [5.23, 1.337, 17.52], [3.482, 0.379, 16.946], [9.62, 3.087, 17.515], [1.576, 7.108, 17.073], [0.551, 1.289, 15.924], [8.13, 6.605, 20.96], [0.158, 6.605, 21.148], [5.732, 4.855, 22.967], [4.031, 1.318, 19.277], [9.304, 4.828, 19.337], [4.295, 4.855, 21.438], [5.73, 1.355, 22.968], [2.877, 3.101, 20.955], [2.923, 1.357, 22.918], [4.054, 4.832, 19.342], [8.128, 3.109, 20.958], [9.198, 8.374, 19.368], [5.41, 10.106, 21.149], [7.383, 2.832, 15.375], [1.37, 9.735, 17.288], [5.833, 0.132, 13.161], [2.016, 0.195, 15.696], [0.147, 8.431, 17.909], [2.258, 7.758, 15.519], [6.59, 8.102, 14.846], [4.448, 2.291, 12.15], [4.817, 5.86, 13.498], [10.282, 5.057, 13.208], [3.262, 6.049, 12.678], [0.21, 0.543, 13.34], [8.529, 9.611, 13.71], [6.748, 1.335, 18.943], [1.388, 9.135, 14.872], [1.406, 1.561, 18.601], [9.789, 1.49, 14.589], [10.304, 1.285, 17.603], [9.186, 2.746, 13.481], [6.84, 9.271, 13.49], [1.628, 4.792, 18.6]]}, "structure_after_r2SCAN": {"cell_angstrom": [10.5, 10.5, 28.0], "elements": "O O O Si O O Si Si O O O O O O Si O O Si Si O O O Si O O Si Si Si Si O O O Si Si O O O O O O O O O Si O Si O O O O O O Si Si Si O Si O Si O Si O O Si O Si Si O O O O O O O Hf O O O Hf O O O Hf O O O O Hf Hf Hf O Hf Hf Hf O Hf Hf O Hf O Hf Hf O O O Hf Hf O O O O O Hf O O O Hf O O O Hf Hf O Hf O Hf Hf O O O O O O O O O Hf O O O O O O O Al O O Al Ti Al O O O O Ti O O O O O Al Al O Al O", "tags": "001010111011001110000110000011110101011110001100110011000111111100001100212122211211121222112121112111212212211112122212222121111112221122221212111111111111111111111", "positions_angstrom": [[1.993, 1.491, 8.624], [4.124, 2.274, 7.227], [2.685, 4.67, 11.787], [9.264, 4.665, 5.703], [9.18, 8.738, 9.536], [5.684, 2.677, 5.196], [5.09, 10.047, 9.244], [2.942, 3.13, 11.246], [8.213, 0.498, 10.19], [8.797, 4.752, 7.258], [7.853, 6.819, 10.369], [-0.024, 6.291, 9.745], [2.145, 7.383, 7.687], [10.11, 0.345, 8.38], [5.281, 5.537, 8.915], [1.365, 8.362, 9.706], [3.358, 3.292, 9.673], [0.971, 0.713, 7.617], [4.201, 2.12, 5.622], [4.209, 0.537, 5.259], [8.827, 8.846, 5.713], [6.668, 2.162, 11.671], [8.784, 10.149, 8.94], [0.707, 1.694, 6.334], [6.186, 9.282, 5.692], [2.077, 8.446, 6.455], [9.853, 7.606, 6.022], [4.667, 9.713, 6.08], [1.376, 0.943, 12.509], [6.454, 7.971, 12.281], [5.319, 6.436, 10.258], [6.705, 4.916, 8.616], [0.854, 7.152, 8.652], [7.131, 1.701, 10.217], [7.365, 2.613, 7.327], [1.467, 6.59, 13.879], [4.688, 10.034, 7.669], [6.121, 8.858, 9.757], [7.603, 4.697, 14.817], [2.98, 7.732, 11.66], [1.652, 10.04, 11.68], [10.065, 7.369, 7.649], [2.804, 2.816, 5.048], [7.881, 3.848, 8.244], [3.704, 9.76, 10.056], [5.46, 1.801, 12.723], [1.689, 9.894, 7.059], [1.978, 3.761, 7.325], [9.934, 7.835, 11.784], [4.098, 5.394, 7.983], [3.549, 8.567, 5.779], [7.71, 10.076, 7.716], [-0.124, 6.024, 14.068], [8.28, 4.409, 13.257], [2.926, 2.761, 8.194], [8.186, 3.61, 5.03], [1.425, 3.113, 5.94], [5.785, 1.004, 9.537], [9.367, 7.37, 10.368], [5.685, 2.52, 14.146], [6.445, 7.557, 10.694], [7.995, 1.63, 15.656], [2.175, 1.064, 13.882], [2.443, 8.989, 10.73], [9.304, 6.249, 5.286], [7.235, 2.443, 5.704], [7.643, 9.903, 6.105], [7.726, 0.898, 5.414], [8.002, 3.0, 9.629], [1.622, 2.226, 11.525], [0.268, 4.088, 5.37], [0.856, 7.983, 5.471], [7.397, 5.078, 22.471], [5.553, 10.334, 16.767], [0.852, 3.326, 22.095], [7.105, 5.243, 12.531], [7.394, 1.579, 22.467], [-0.619, 10.327, 20.71], [8.767, 8.576, 20.996], [8.475, 1.537, 18.785], [8.796, 10.18, 17.14], [-0.621, 3.328, 20.708], [9.847, 9.093, 13.236], [5.989, 3.297, 16.692], [3.366, 3.374, 16.933], [2.104, 10.333, 20.512], [3.59, 6.726, 17.062], [0.853, 10.326, 22.097], [0.853, 6.825, 22.091], [6.104, 6.826, 22.099], [9.491, 7.36, 14.338], [7.319, 3.264, 18.413], [3.519, 8.578, 20.994], [7.112, 10.272, 18.305], [2.147, 8.578, 22.463], [4.625, 5.005, 17.249], [2.085, 6.922, 18.376], [3.156, 8.711, 18.736], [6.1, 3.326, 22.096], [0.589, 8.518, 18.889], [1.959, 3.25, 18.422], [4.914, 8.337, 16.343], [-0.296, 1.577, 22.523], [0.01, 4.979, 15.278], [2.148, 5.076, 22.462], [8.767, 1.576, 20.996], [6.32, 6.379, 14.058], [4.956, 8.58, 22.524], [4.629, 3.325, 20.706], [8.79, 6.972, 17.068], [5.871, 6.323, 16.132], [6.059, 5.092, 18.594], [1.914, 10.36, 18.351], [2.106, 6.828, 20.508], [3.296, 8.536, 15.294], [4.632, 6.828, 20.709], [3.514, 1.576, 20.996], [-0.294, 5.079, 22.521], [6.046, 8.354, 18.165], [7.355, 10.327, 20.512], [6.102, 10.327, 22.096], [8.765, 5.077, 20.996], [7.398, 8.576, 22.469], [9.788, 5.196, 17.077], [-0.294, 8.574, 22.522], [7.274, 6.813, 18.439], [4.557, 1.583, 17.127], [2.844, 0.563, 16.577], [8.96, 3.369, 17.138], [0.887, 7.236, 16.674], [-0.073, 1.334, 15.452], [7.354, 6.827, 20.513], [-0.618, 6.826, 20.702], [4.955, 5.076, 22.52], [3.28, 1.546, 18.856], [8.545, 5.095, 18.884], [3.518, 5.076, 20.992], [4.953, 1.576, 22.522], [2.1, 3.322, 20.508], [2.146, 1.578, 22.471], [3.302, 5.064, 18.903], [7.351, 3.33, 20.512], [8.451, 8.565, 18.937], [4.634, 10.328, 20.703], [6.996, 2.978, 15.186], [0.772, 9.807, 16.818], [5.431, 0.194, 12.879], [1.455, 0.353, 15.345], [-0.583, 8.617, 17.514], [1.703, 7.917, 15.22], [6.152, 8.373, 14.714], [4.142, 2.435, 12.036], [4.436, 6.045, 13.617], [9.698, 5.15, 12.885], [2.951, 6.225, 12.642], [-0.231, 0.705, 12.86], [8.166, 10.095, 13.665], [5.993, 1.578, 18.58], [0.909, 9.278, 14.438], [0.669, 1.753, 18.086], [9.099, 1.345, 14.187], [9.451, 1.516, 16.992], [8.511, 2.837, 13.402], [6.516, 9.463, 13.368], [0.888, 4.991, 18.205]]}, "run_times": ["melt and quench of 2 cells with the learned potential PET-MAD, 64 runs (165 atoms): 2,324 to 6,083 s each on 4 vCPUs (AMD EPYC, Intel Xeon).", "r²SCAN relaxation, 128 runs (165 atoms): 109 to 715 s each on 16 vCPUs (AMD EPYC, Intel Xeon).", "HSE06 single point, 4 runs (165 atoms): 461 to 932 s each on 16 vCPUs (AMD EPYC, Intel Xeon)."]}